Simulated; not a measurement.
{"property": "migration barrier, by several methods", "host": "HfO2", "host_structure": "polar orthorhombic", "defect": "interstitial Ca", "charge": 2, "unpaired_electrons": 0, "definition": "The highest point of the lowest path that was found on which the guest can travel without end in at least one direction, counted from the defect's lowest form (a form is a relaxed local minimum), at a fixed charge and spin. As for diffusion in equilibrium, the path needn't pass through that form, though a guest that starts there has to get out of it first. The guest may take a host atom's site while that atom stays beside it (within 3.3 Å for the lowest form, unless the path has a lower one, and about 4.7 Å on the way, or 0.3 Å more in the larger cell). It leaves out the energy to form the defect, and any trapping at others. That path is r²SCAN's, for travel along [0 0 1]. Only this charge was tried. It needn't be the stable one at a given Fermi level.", "in_every_method": "The structures are r²SCAN's, in fixed supercells on the host's r²SCAN lattice, and the other methods' values are at those. A method shares the doubts of those that it builds on. There is no zero-point, thermal or spin–orbit term, and the two functionals have no added dispersion term. The values are for supercells with no spin polarisation, and a state with opposite moments on two parts of the defect can be lower. A charged cell has a uniform background, and no correction, which would nearly cancel in a barrier.", "check_against_measurements": "The only measured barriers of interstitials in oxides were of H, Li and He in TiO₂, SnO₂ and In₂O₃. The methods agreed far better with each other than with those. The search can miss a lower form or path, which no later method would mend, and a measured barrier can include trapping or be along a harder direction.", "methods": [{"method": "r²SCAN", "program": "dft", "how": "Plane-wave PAW DFT, on the host's r²SCAN lattice, with the supercell fixed and all atoms free. Forms were relaxed from many starts and joined by climbing-image elastic bands, in r²SCAN at 420 eV, in 96 sites with one mean-value k-point. The search then went on from its low forms and hops in 288 sites with the Γ point. In all it took 132 relaxations and 104 bands in r²SCAN. r²SCAN's barrier is from single points on the deciding structures, at 520 eV with one mean-value k-point. Those runs were made earlier, and aren't among the times below.", "known_error": "It missed 5 measured barriers in oxides by 0.42 eV on average (at worst 1.16 too low).", "doubts": ["Some of these results are doubtful; see the notes after them."], "barrier_eV": 2.17, "notes_on_the_results": {"doubts": ["r²SCAN's barrier changed by +0.47 eV from the smaller supercell to the larger, so it may not be converged in the cell's size."]}}, {"method": "HSE06", "program": "dft", "how": "r²SCAN's value, plus the change from r²SCAN to HSE06 in self-consistent single points, in 96 sites at 520 eV with one mean-value k-point.", "known_error": "It missed 5 measured barriers in oxides by 0.44 eV on average (at worst 1.17 too low).", "doubts": ["Some of these results are doubtful; see the notes after them."], "barrier_eV": 2.18, "notes_on_the_results": {"doubts": ["r²SCAN's value in the smaller cell, where this and the later corrections are taken, differs from the larger cell's by 0.48 eV."]}}, {"method": "RPA+ on r²SCAN's orbitals", "program": "dft", "how": "r²SCAN's value, plus the change from r²SCAN to exact exchange with random-phase correlation and a local short-range correction, evaluated once on r²SCAN's orbitals. That is for the whole cell of 96 sites at 500 eV, without the cores' correlation, at the one k-point (½, ½, 0).", "known_error": "It missed 5 measured barriers in oxides by 0.47 eV on average (at worst 1.16 too low). Another k-point moved its change by up to 0.24 eV in a test with a small gap, and by 0.03 or less in four others.", "barrier_eV": 2.24, "each_run_with_its_scf": ["54.8 minutes on 60 vCPUs, with 39 GiB", "63.6 minutes on 60 vCPUs, with 39 GiB"]}, {"method": "RPA+ on HSE06's orbitals", "program": "dft", "how": "HSE06's value, plus the change from HSE06 to exact exchange with random-phase correlation and a local short-range correction, evaluated once on HSE06's orbitals. That is for the whole cell of 96 sites at 500 eV, without the cores' correlation, at the one k-point (½, ½, 0).", "known_error": "It missed 5 measured barriers in oxides by 0.47 eV on average (at worst 1.16 too low). Other k-points moved its change by up to 0.05 eV in five hops in Si and Ge.", "barrier_eV": 2.25, "each_run_with_its_scf": ["74.8 minutes on 60 vCPUs, with 60 GiB", "68.7 minutes on 60 vCPUs, with 60 GiB"]}, {"method": "CCSD(T) embedded in RPA+", "program": "dft", "how": "The value in RPA+ on HSE06's orbitals, plus the change when coupled cluster with singles, doubles and perturbative triples replaces it for a region around the defect, in the same cell and at the same k-point. It keeps about 8 to 11 virtual natural orbitals for each occupied one, with an MP2 correction for more. The rest of the crystal stays in RPA+.", "known_error": "It missed 5 measured barriers in oxides by 0.46 eV on average (at worst 1.13 too low). A larger region or more virtual orbitals moved it by up to 0.03 eV in five simple closed-shell hops.", "why_null": "It wasn't run, since a region of whole shells, with all the nearest neighbours of the atoms that change, would have over about 48 occupied orbitals, the limit that was set for these machines' memory.", "barrier_eV": null}], "structures": {"about": "r²SCAN's places in the smaller cell, in Å, of the atoms near the change, at the minimum and then at the saddle, where like atoms are paired by nearness. The saddle needn't lie beside the minimum, so the arrows needn't show a single hop, and an atom's periodic image may be nearer to the guest than the place that is shown.", "unit_cell_ang": [[5.246, 0.0, 0.0], [0.0, 5.03, 0.0], [0.0, 0.0, 5.059]], "supercell_ang": [[10.493, 0.0, 0.0], [5.246, 10.061, 0.0], [5.246, 0.0, 10.118]], "atoms": ["Ca 0.00 0.00 0.00 → -1.19 0.10 1.32", "O -1.40 1.35 0.90 → -1.98 1.87 0.63", "Hf -2.26 2.61 2.26 → -2.26 2.85 2.40", "O 1.11 -1.11 -1.34 → 0.88 -0.82 -1.07", "O -0.40 -1.51 1.52 → -0.21 -1.69 1.80", "O -3.12 -0.78 1.50 → -3.05 -0.87 1.59", "Hf -2.79 0.25 -0.31 → -2.93 0.34 -0.60", "O -0.91 1.20 -1.58 → -1.09 1.18 -1.57", "Hf 0.05 2.76 -0.21 → -0.08 2.61 -0.28", "O 1.32 1.54 1.02 → 0.82 1.13 0.90", "O -0.94 1.28 3.49 → -0.78 1.15 3.31", "O -1.59 -1.44 -0.93 → -1.71 -1.41 -0.80", "O -0.51 3.65 1.52 → -0.42 3.55 1.59", "O -3.93 1.55 0.97 → -4.36 1.15 0.73", "Hf 0.44 0.03 2.67 → 1.00 -0.03 2.62", "O -1.68 3.57 -1.04 → -1.65 3.69 -1.20", "O 1.67 1.44 -1.53 → 1.55 1.66 -1.56", "O 2.09 -0.80 1.49 → 2.37 -0.86 1.51", "Hf 0.12 -2.74 -0.38 → 0.10 -2.49 -0.27", "O -3.13 4.24 1.49 → -3.08 4.34 1.45", "Hf 2.85 0.20 -0.29 → 2.57 0.24 -0.33", "O -3.64 1.64 -1.57 → -3.79 1.76 -1.70", "Hf 0.48 0.22 -2.96 → 0.42 0.28 -2.81", "Hf -2.19 -2.45 2.18 → -2.20 -2.61 2.27", "O -3.60 1.60 3.49 → -3.46 1.49 3.39", "O -1.50 -1.33 3.89 → -1.63 -1.50 4.04"]}, "run_times": ["r²SCAN single point, in the DFT code, 2 runs (97 atoms): 13 to 16 s each on 16 vCPUs (AMD EPYC).", "HSE06 single point, in the DFT code, 2 runs (97 atoms): 70 to 81 s each on 16 vCPUs (AMD EPYC).", "RPA+ single point on r²SCAN's orbitals, in the DFT code, 2 runs (97 atoms): 3,290 to 3,816 s each on 60 vCPUs (Intel Xeon).", "RPA+ single point on HSE06's orbitals, in the DFT code, 2 runs (97 atoms): 4,124 to 4,493 s each on 60 vCPUs (Intel Xeon)."]}